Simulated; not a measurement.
{"formula": "Ca6AuZn5", "space_group": "Cmmm", "property": "electric field gradients and quadrupole couplings", "method": {"name": "r²SCAN", "program": "dft", "known_error": "These runs use's own PAW data, which differ from the ground state's."}, "notes": ["The gradients are for atoms at rest. Vzz is the tensor's principal value of largest size. A coupling is the size of eQVzz/h, for the isotope's tabulated quadrupole moment Q (Stone, IAEA, INDC(NDS)-0833, 2021). A site's number counts its element's sites in the structure's order.", "Spin–orbit coupling is left out, which can move the gradients at and beside Au. In our tests it moved some heavy elements' by next to nothing, and Bi's in Bi₂Se₃ by over half."], "caution": "Some of these results are doubtful; see the notes after them.", "structure": {"cell": {"a": 5.148, "b": 15.485, "c": 7.28}, "sites": [["Ca", "4k", 0, 0, 0.245], ["Ca", "8n", 0, 0.3358, 0.2487], ["Au", "2b", 0.5, 0, 0], ["Zn", "2c", 0.5, 0, 0.5], ["Zn", "4i", 0, 0.1745, 0], ["Zn", "4j", 0, 0.1667, 0.5]], "relaxed_in": "r²SCAN", "starting_structure": "a calculated one from the Alexandria database"}, "values": {"sites": {"Ca1": {"Vzz_1e21_V_per_m2": -0.31, "asymmetry": 0.82, "isotope": "43Ca", "quadrupole_coupling_size_MHz": 0.307, "highest_NQR_line_MHz": 0.061}, "Ca2": {"Vzz_1e21_V_per_m2": -0.15, "asymmetry": 0.38, "isotope": "43Ca", "quadrupole_coupling_size_MHz": 0.151, "highest_NQR_line_MHz": 0.032}, "Au": {"Vzz_1e21_V_per_m2": -3.6, "asymmetry": 0.24, "Vzz_axis": "along c", "isotope": "197Au", "quadrupole_coupling_size_MHz": 47.6, "highest_NQR_line_MHz": 24.0}, "Zn1": {"Vzz_1e21_V_per_m2": 1.17, "asymmetry": 0.19, "isotope": "67Zn", "quadrupole_coupling_size_MHz": 3.45, "highest_NQR_line_MHz": 1.03}, "Zn2": {"Vzz_1e21_V_per_m2": null}, "Zn3": {"Vzz_1e21_V_per_m2": null}}}, "ground_state": {"method": "r²SCAN", "program": "dft", "energy_above_hull_meV_per_atom": 45, "magnetic_order": "none"}, "notes_on_the_results": {"notes": ["In 10²¹ V/m², Vzz comes out as −0.19 (asymmetry 0.10) at Zn2 and +0.19 (asymmetry 0.34) at Zn3. That isn't given as a value, since it changes much with the k-points.", "At Au, a coarser mesh of k-points changes the gradient by 6%.", "By Löwdin's projections in the DFT code, Au's d orbitals hold 9.70 electrons, and dxy + dx²−y² − (dxz + dyz)/2 − dz² is 0.00, with z along the axis of Vzz. These counts move charge from anions to cations, so they compare only between sites with like neighbours, and to about 0.03 electron. A positive imbalance makes Vzz more positive, but uneven p orbitals, which aren't counted, often outweigh it.", "The gradient at Au is less sure than the known error says. Those of linear gold(I) were 11 to 38% too small, and those of square-planar gold(III) up to 1.9 mm/s off, most of all where the measured one is near zero.", "At Ca1, Ca2 and Zn1, a coarser mesh of k-points may change the gradient by up to a quarter, or by 0.04 × 10²¹ V/m² where it is small.", "Where the asymmetry is near 1, Vzz's sign and axis say little."]}, "run_times": {"this_property": ["r²SCAN single point with electric field gradients (12 atoms, 648 k-points): 67 s on 4 vCPUs (Intel Xeon).", "r²SCAN single point with electric field gradients on a coarser k-mesh as a check (12 atoms, 320 k-points): 70 s on 4 vCPUs (Intel Xeon).", "r²SCAN single point (12 atoms, 320 k-points): 16 s on 16 vCPUs (AMD EPYC).", "Together these used 13 vCPU-minutes."]}}